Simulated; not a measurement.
{"defect": "a dangling bond on C, backed by three Si", "passivant": "F", "place": "0.9 Å into the 4H-SiC from interface 1, 4H-SiC(11-20) under SiO₂", "stack": "SiO₂ on 4H-SiC(11-20)", "series": ["one dangling bond's passivants (at H161, a dangling bond on C, backed by three Si) in a stack of SiO₂ on 4H-SiC(11-20), by the passivant", "F on the dangling bonds in a stack of SiO₂ on 4H-SiC(11-20)"], "model": "The clean cell has 247 atoms and is 10.7 × 10.1 Å in the plane. It repeats 15 Å of 4H-SiC and 11 Å of amorphous SiO₂, with no vacuum. In the plane the 4H-SiC has r²SCAN's lattice constant (a = 3.078 Å). The film is one small, fully bonded network of about 2.2 g/cm³, which stands in for the glass. Interface 1 has seven Si–O, four C–Si and three C–O bonds to the film. Interface 2 has seven Si–O, five C–Si and two C–O bonds to the film. The cell is one of 48 networks that were annealed by switching bonds under a model of springs, with four H atoms on chosen sorts of site. The learned potential PET-MAD relaxed the lowest, and r²SCAN chose among eight for a low energy, a clean gap, a small field in the channel and a usual density. The cell was aged until 47 anneals and pushes with PET-MAD proposed nothing that r²SCAN put 0.01 eV lower. r²SCAN then relaxed its atoms and its period. A real interface has many local structures, and this is only one.", "method": "Plane-wave PAW DFT in our DFT code, with waves that fade out about a cutoff of 510 eV and end at 561, the one k-point (¼, ¼, ¼) and 0.01 eV of Gaussian smearing. The meta-GGA r²SCAN and the screened hybrid HSE06 each relaxed all the atoms, at a fixed lattice. The learned potential PET-MAD, which knows no charge, relaxed 12 starts of the bare defect and 40 with the passivant, and proposed their forms. Rough neutral single points, and then the relaxed states' orbitals, suggested which charges could be stable with the Fermi level between about -1.6 and 4.7 eV on HSE06's scale below. No charge past ±4 was tried, nor past ±2 in a cell that differs from the clean one only by an O atom or an added H. r²SCAN relaxed the likeliest forms, and any that were built by rule, with the charge +1, 0 or −1 when bare and 0 with the passivant. In each charge that the passivated one held, it also relaxed any new form among the lowest two that another learned potential found from those forms and 32 or more distortions. For the passivated defect that search had two rounds, whose starts and forms are counted together, repeats included. The second had more and other distortions, and handed up to twice as many forms to r²SCAN. HSE06 relaxed the lowest of them, and further starts. Each charge's lowest state was then solved again with a free spin and a search for lower electronic states. A charge counts only if it stays at the defect, and its periodic images are removed by this study's own solution of Komsa and Pasquarello's model for layered dielectrics. The single points are only of the charges that HSE06 holds. So small a cell can't show a shallow level. A layer's band edges are calculated apart, in the same functional on a k-mesh, and lined up by the potential at its inner atoms. They are the bulk material's, and lack a thin layer's confinement, though a monolayer's are those of the lone sheet. A crystal's have r²SCAN's shift from spin–orbit coupling, which nothing else has, and a glass's lie in the tails of its bands. No energy has vibrations or temperature.", "known_errors": "Against 10 measured activation energies of H₂'s reaction with dangling bonds and of the H's loss, with zero-point terms, HSE06 was 0.35 eV off on average (16% of their size). That missed our marks, but beat predicting no change between like cases. The others' mean misses were: HISS 0.36 eV (17%), r²SCAN 0.39 eV (18%). At the Si and Ge of a channel, its barriers counted from H₂ in the gas were on average 0.33 eV too low (21%), and its energies to free an H atom 0.48 eV too high (18%). Some of the measured barriers count from H₂ dissolved in the oxide, which could move that first error by 0.1 eV (6%) either way. Those are all in Si, SiGe, SiC or SiO₂, and no other material's, passivant's or step's energy was checked. r²SCAN's anharmonic X–H stretches were on average 2.6% from 12 measured ones, some of them on free surfaces. That failed our check, as it did no better between like cases than predicting no change. Against 10 measured levels of dangling bonds at Si and SiC under SiO₂, HSE06 was 0.58 eV off on average (28% of the gap). That failed our check, as it did no better between like cases than predicting no change. On Si its +1/0 levels were on average 0.31 eV too low (28%), and its 0/−1 levels 0.13 eV too high (12%). On SiC those of a C adatom over a second-layer C, which may not be the measured centre, were 2.01 eV too high (62%). On the hollow site, which was tried afterwards, its +1/0 level was 0.43 eV too low (13%), and its 0/−1 level 0.92 eV too high (28%). Against 46 measured levels of main-group defects in bulk crystals, placed in the middle of such stacks' channels, HSE06 gave a value for 43, and was 0.13 eV off on average (7% of the gap). That missed our marks, but beat predicting no change between like cases. Against 24 measured levels of transition metals placed likewise, HSE06 was 0.18 eV off on average (13% of the gap). That passed our check. Against 9 measured levels in insulators, which are less surely assigned, HSE06 gave a value for 7, and was 0.54 eV off on average (8% of the insulator's calculated gap), mostly too low. That missed our marks, but beat predicting no change between like cases. Against 36 measured valence offsets at insulators, HSE06 was 0.73 eV off on average (36% of their size), mostly too low. That missed our marks, but beat predicting no change between like cases. HSE06's isotropic hyperfine couplings were a median of 22% from 9 measured ones. That missed our marks, but beat predicting no change between like cases. A 4×4 k-mesh moved r²SCAN's formation energies of seven defects by up to 0.03 eV (about 1%) in a stack on Si that is 12 Å wide, and a Si vacancy's by 0.18 eV (about 5%) in one of 11 Å. The search for forms had one round unless the method says two, and it can miss a lower one, above all in a glass. After one round, a harder search put some charge over 0.1 eV lower in r²SCAN in 18 of 70 random defects, by 0.55 eV on average (19% of those formation energies) and up to 1.3. After two, a third round did so in 8 of 50 others, by 0.47 eV on average (23% of those formation energies) and up to 1.0. A state with fewer than two unpaired electrons had our DFT code's light search for lower electronic states, and its standard one lowered none of 180 such states. In 139 defects, VASP's r²SCAN levels on the same structures differed by 0.02 eV on average (0.8% of the first layer's HSE06 gap). In 73 cases drawn at random, a wider search from another seed found a passivated form over 0.1 eV lower in r²SCAN for 21, by up to 3.44 eV (74% of its binding energy). In 69 cases, VASP's r²SCAN binding energy on the same structures differed by 0.03 eV on average (0.5%).", "notes": ["The stack was built round an H atom at this site, so a larger passivant may have less room than one that was there as the insulator grew.", "In each charge the search preferred forms in which the passivant stays as a cap on that atom. One with other bonds can be lower.", "The lone interstitial: In HSE06's charge +1 it brings the new bonds C90–F248 and Si103–F248. In HSE06's charge −1 it brings the new bonds Si71–F248, Si83–F248 and Si103–F248.", "Bare: At a level outside the gap of 4H-SiC, one of the two charges would in time give its carrier to those bands. It stays at the defect here, since this thin cell's gap is wider or its own atoms hold it.", "With the passivant: No other charge was run, as no form had an orbital at the defect that could take one in that range. This cell can't show a shallow level."], "conventions": "Edges, levels and orbitals count from each functional's own valence edge of 4H-SiC, where that layer comes nearest to the bare defect, though a lone interstitial inside that layer counts from the edge at its own place. A built-in field makes that edge vary with depth, which moves any energy that changes the charge. A binding energy is what it takes to remove the passivant, and a reaction energy is negative where passivation gives energy off. An energy at an edge or at mid-gap has the Fermi level there in 4H-SiC, and each defect in its lowest held charge. Atoms keep their numbers in the clean stack, added ones follow those, and z runs across the layers. Each near atom is at its periodic image nearest the defect, so a bond may cross the cell's edge. An IAO charge is an atom's charge in our DFT code's intrinsic atomic orbitals.", "band_edges_eV": {"HSE06": {"4H-SiC": {"valence": 0.0, "conduction": 3.13}, "amorphous SiO₂": {"valence": -2.4, "conduction": 5.07}}, "HISS": {"4H-SiC": {"valence": 0.0, "conduction": 3.67}, "amorphous SiO₂": {"valence": -2.73, "conduction": 5.81}}, "TASK": {"4H-SiC": {"valence": 0.0, "conduction": 2.96}, "amorphous SiO₂": {"valence": -2.23, "conduction": 6.27}}, "r²SCAN": {"4H-SiC": {"valence": 0.0, "conduction": 2.6}, "amorphous SiO₂": {"valence": -2.0, "conduction": 4.36}}, "G₀W₀ from HSE06, in the bulk crystal, on HSE06's scale, with no like correction to the defect's levels": {"known_error": "G₀W₀'s edges aren't shown to be better than the hybrids'. It has no vertex terms or vibrations, its gap of Si is 1.41 eV, or 26% over the 1.12 measured at room temperature, and a start from r²SCAN made seven crystals' gaps 6 to 15% narrower.", "4H-SiC": {"valence": -0.68, "conduction": 3.01}}}, "binding_energy_eV": {"against a free F atom": {"with both in charge 0": {"HSE06": 3.62, "HISS": 3.61, "r²SCAN": 3.69}, "at the valence edge": {"HSE06": 3.62, "HISS": 3.61, "r²SCAN": 3.69}, "at mid-gap": {"HSE06": 3.62, "HISS": 3.61, "r²SCAN": 3.69}, "at the conduction edge": {"HSE06": 2.37, "HISS": 2.27, "r²SCAN": 2.58}}, "against interstitial F, as found at one place 5.7 Å into the 4H-SiC": {"at the valence edge, where HSE06 gives that the charge +1": {"HSE06": 3.7, "r²SCAN": 3.95}, "at mid-gap, where HSE06 gives that the charge −1": {"HSE06": 4.03, "r²SCAN": 3.72}, "at the conduction edge, where HSE06 gives that the charge −1": {"HSE06": 1.21, "r²SCAN": 1.31}}}, "reaction_energy_at_mid-gap_eV": {"exchanging atoms with F₂ molecules": {"HSE06": -2.85, "HISS": -2.96, "r²SCAN": -2.83}, "from HF, giving off 1/2 H₂": {"HSE06": 0.06, "HISS": 0.08, "r²SCAN": -0.02}}, "effect on the gap of 4H-SiC": {"bare, it has a deep level in the gap; with the passivant, it is neutral across the gap": ["HSE06", "HISS", "r²SCAN"]}, "lowest_held_charges_as_the_Fermi_level_rises_through_that_gap": {"bare": {"HSE06": ["0", "−1"], "HISS": ["0", "−1"], "TASK": ["0", "−1"], "r²SCAN": ["0", "−1"]}, "passivated": {"HSE06": ["0"], "HISS": ["0"], "r²SCAN": ["0"]}}, "charge_transition_levels_eV": {"bare": {"+1/0": {"HSE06": -0.14, "HISS": -0.09, "TASK": -0.39}, "0/−1": {"HSE06": 1.88, "HISS": 2.33, "TASK": 1.46, "r²SCAN": 1.49}}, "passivated": "No deep level was found."}, "agreement_of_the_functionals": {"spread_of_the_binding_energy_at_mid-gap": "0.08 eV, or 2% of HSE06's binding energy", "all_give_the_reaction_with_the_elements_one_sign": true, "all_give_one_effect_on_the_gap": true}, "bare_at_mid-gap_in_HSE06": [{"charge": "0", "net_spin_moment_mu_B": 1, "atoms": [{"atom": "C160", "bonds_angstrom": {"Si147": 1.814, "Si143": 1.829, "Si159": 1.834}, "bond_angles_degrees": [113.6, 114.1, 118.0], "iao_charge": -0.86, "iao_charge_in_the_clean_stack": -1.04}], "largest_move_of_a_host_atom_angstrom": {"within 5 Å": 0.16, "beyond": 0.01}, "hirshfeld_spins": {"C160": 0.6}, "hyperfine_couplings_MHz": [{"atom": "C160", "isotope": "C-13", "isotropic": 101.0, "principal_values": [36.0, 36.3, 230.8]}, {"atom": "Si159", "isotope": "Si-29", "isotropic": 37.7, "principal_values": [34.0, 38.4, 40.6]}, {"atom": "Si143", "isotope": "Si-29", "isotropic": 35.1, "principal_values": [34.1, 34.3, 36.8]}, {"atom": "Si147", "isotope": "Si-29", "isotropic": 31.7, "principal_values": [29.8, 31.6, 33.8]}], "localised_orbitals": [{"eV": 2.31, "spin": "down", "filling": 0.0, "share_on_the_near_atoms": 0.88, "largest_shares": {"C160": 0.55}}], "included_correction_for_periodic_images_eV": 0.0}], "passivated_in_HSE06": [{"charge": "0", "net_spin_moment_mu_B": 0, "atoms": [{"atom": "F248", "bonds_angstrom": {"C160": 1.418}, "iao_charge": -0.31}, {"atom": "C160", "bonds_angstrom": {"F248": 1.418, "Si147": 1.848, "Si159": 1.869, "Si143": 1.886}, "bond_angles_degrees": [101.5, 105.7, 110.1, 111.7, 113.4, 113.8], "iao_charge": -0.54, "iao_charge_in_the_clean_stack": -1.04}], "new_bonds_angstrom": {"C160–F248": 1.42}, "largest_move_of_a_host_atom_angstrom": {"within 5 Å": 0.12, "beyond": 0.03}, "included_correction_for_periodic_images_eV": 0.0, "near_atoms_angstrom": {"F248": [-0.25, 0.21, 0.63], "C160": [0.25, -0.21, -0.63], "Si147": [1.96, 0.48, -0.59], "Si159": [0.26, -2.08, -0.58], "Si143": [-0.7, 0.5, -2.1], "O198": [2.46, -0.27, 0.76], "O243": [-2.69, -0.29, 0.77], "O197": [-0.35, 2.79, 0.89], "C152": [-1.52, -2.57, -0.57], "O230": [0.94, -2.81, 0.75], "C148": [1.93, 2.38, -0.48], "Si157": [0.19, 3.09, -0.63], "C142": [-2.48, -0.11, -2.09], "C144": [-0.7, 2.39, -2.08], "Si168": [-2.51, -1.92, 0.9], "Si155": [-3.36, 0.48, -0.5], "C140": [1.18, -2.63, -2.1], "C134": [2.89, -0.12, -2.09], "C128": [0.23, -0.12, -3.62]}}], "run_times": ["r²SCAN relaxation in our DFT code, 27 runs (246 to 248 atoms): 31 to 363 s each on 16 vCPUs (AMD EPYC, AMD EPYC 9755, AMD EPYC 9R45, Intel Xeon, Intel Xeon 6975P-C).", "search of the defect's forms with the learned potential PET-MAD, 5 runs (246 to 248 atoms): 168 to 456 s each on 16 vCPUs (AMD EPYC, Intel Xeon).", "r²SCAN single point with a search for lower states in our DFT code, 10 runs (246 to 248 atoms): 78 to 245 s each on 16 vCPUs (AMD EPYC, Intel Xeon).", "r²SCAN rough single points on the proposed forms in our DFT code, 11 runs (246 to 248 atoms): 24 to 166 s each on 16 vCPUs (AMD EPYC, AMD EPYC 9755, Intel Xeon).", "HSE06 relaxation in our DFT code, 5 runs (247 to 248 atoms): 183 to 558 s each on 16 vCPUs (AMD EPYC, Intel Xeon).", "HSE06 single point with a search for lower states in our DFT code, 4 runs (246 to 247 atoms): 25 to 30 s each on one H200.", "HSE06 relaxation in our DFT code, 3 runs (246 atoms): 18 to 22 s each on one H200.", "HISS single point with a search for lower states in our DFT code, 4 runs (246 to 247 atoms): 45 to 53 s each on one H200.", "TASK single point with a search for lower states in our DFT code, 4 runs (246 to 247 atoms): 69 to 186 s each on 16 vCPUs (AMD EPYC).", "relaxations with a learned potential, and not DFT, 8 runs (247 to 248 atoms): 6 to 13 s each on one shared H100.", "HSE06 single point with a search for lower states in our DFT code, 4 runs (247 to 248 atoms): 571 to 1,866 s each on 16 vCPUs (AMD EPYC, AMD EPYC 9755, Intel Xeon).", "HISS single point with a search for lower states in our DFT code (247 atoms): 1,342 s on 16 vCPUs (Intel Xeon)."]}